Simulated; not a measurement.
{"formula": "C6H10N4", "space_group": "P2_1/c", "property": "refractive index and optical absorption", "method": {"name": "r²SCAN+rVV10 by independent particles, moved to HSE06's gap, without excitons, local fields, phonons or spin–orbit coupling", "program": "dft", "known_error": "In our tests on three crystals of molecules or rare-gas atoms the refractive index was 6 to 9% too high, partly because their relaxed cells are denser than the measured ones."}, "notes": ["Local fields, which are strong in a molecule or a molecular ion, would lower the index most along its bonds, and can halve the birefringence.", "The onsets rest on HSE06's gap, which is too narrow in such crystals, and leave out excitons, which lower a real edge and so take back much of that error, or reverse it. In our two tests, that gap lay 0.3 and 0.4 eV above the measured edge of absorption.", "Coordinates of k are in the reciprocal axes of the conventional cell.", "The remaining notes are on the crystal's structure and ground state.", "In a crystal of molecules, the gap in r²SCAN+rVV10 was typically 35 to 45% narrower than by G₀W₀ in our tests."], "values": {"refractive_index_at_long_wavelengths": 1.87, "electronic_permittivity": 3.5, "refractive_index_at_589_nm": 1.93, "refractive_index_at_589_nm_by_polarisation": {"at 4° from c": 1.74, "along b": 1.87, "nearly perpendicular to the bc plane": 2.17}, "birefringence_at_long_wavelengths": 0.367, "birefringence_at_589_nm": 0.433, "abbe_number": 18, "onset_of_direct_absorption_at_1_per_μm_eV": 4.05, "onset_above_band_gap_eV": 0.21, "onset_of_direct_absorption_at_10_per_μm_eV": 4.11, "direct_absorption_at_589_nm_per_μm": 0, "efficiency_of_an_ideal_solar_cell_0.5_μm_thick_by_direct_absorption_percent": 0.0}, "structure": {"cell": {"a": 7.693, "b": 5.4, "c": 7.355, "beta": 101.14}, "sites": [["C", "4e", 0.0021, 0.2166, 0.0988], ["C", "4e", 0.1599, 0.6192, 0.4891], ["C", "4e", 0.1621, 0.1013, 0.0901], ["H", "4e", 0.0039, 0.1126, 0.6767], ["H", "4e", 0.3046, 0.5998, 0.908], ["H", "4e", 0.3123, 0.1299, 0.7349], ["H", "4e", 0.408, 0.7479, 0.5926], ["H", "4e", 0.4259, 0.1809, 0.1218], ["N", "4e", 0.3218, 0.7307, 0.4697], ["N", "4e", 0.3239, 0.1934, 0.1915]], "relaxed_in": "r²SCAN+rVV10", "starting_structure": "a measured one from the Crystallography Open Database"}, "ground_state": {"method": "r²SCAN+rVV10", "program": "dft", "energy_above_hull_meV_per_atom": 104, "magnetic_order": "none"}, "notes_on_the_results": {"notes": ["Every transition is moved up by 0.78 eV, which makes the least direct gap 4.05 eV, as in HSE06. The band gap in HSE06 is 3.83 eV, and without phonons nothing is absorbed between the two.", "The transition across r²SCAN+rVV10's least direct gap, at a point near k = (0.5, 0.35, 0), is weak: its Kane energy 2|p|²/m is 0.82 eV, as a mean over polarisations. The first transition at that point whose mean Kane energy is 1 eV or more lies 0.40 eV higher. But absorption is strong just above that gap, so the transition across the least direct gap doesn't describe the edge.", "Some polarisation reaches 1 per μm at 4.05 eV, and at 4.42 eV all of them do, a spread of 0.37 eV. The first polarisation lies nearly perpendicular to the bc plane and the last along c, 89° apart.", "Up to 11 eV, the mean ε₂, smoothed by 0.1 eV, has peaks of 3.2 at 4.4 eV, 4.9 at 5.2 eV, 5.7 at 6.0 eV and 1.6 at 8.8 eV."]}, "run_times": {"this_property": ["HSE06 single point with band energies (40 atoms, 18 k-points, bands at 9 k-points): 25 s on 16 vCPUs (Intel Xeon).", "r²SCAN+rVV10 single point with independent-particle optics (40 atoms, 54 k-points, 137 bands, k·p interpolation between the k-points): 21 s on 16 vCPUs (Intel Xeon).", "r²SCAN+rVV10 single point with independent-particle optics (40 atoms, 54 k-points, 1 k-point for the optics, 53 empty bands): 18 s on 16 vCPUs (Intel Xeon).", "Together these used 17 vCPU-minutes."]}}